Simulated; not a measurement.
{"property": "how strain changes a hop's barrier", "host": "zinc-blende AlAs", "formula": "AlAs", "defect": "Zn on a site of Al paired with a vacancy of Al", "symbol": "Zn_Al–v_Al", "method": "Plane-wave PAW DFT, in a supercell of 256 sites with one k-point away from Γ, Gaussian smearing of 0.01 eV and no symmetry, at 0 K and without vibrations, dispersion or spin–orbit coupling. The starts are the lowest form and the highest saddle of the lowest path for long-range travel that a search with elastic bands had found in r²SCAN, without strain and with an older build. That path keeps the vacancy within 5.6 Å of the guest. r²SCAN relaxed the atoms to 0.005 eV/Å without strain, and to 0.01 at each strain of the series. The saddle, to twice those forces, came from a minimum-mode search that tested its curvature and order once but not its ends, and was mostly followed by relaxations across that mode and our own Newton steps along it. HSE06 and PBEsol each moved the atoms again, without strain. Each method has its own lattice and elastic constants, and its cutoff's middle is 450 eV in r²SCAN, 390 eV in HSE06 and 390 eV in PBEsol. Each relaxed cell was searched for lower electronic states. A strained one starts from the unstrained structure and magnetic order, so another form may come lower under strain. Dipoles come from the stress less the perfect supercell's, averaged over the defect's own symmetry. Charged formation energies have Kumagai and Oba's correction, with r²SCAN's static permittivity and its slope in the strain. Their dipoles take the band edge's own slope, in place of the program's estimated offset. A barrier is a plain difference of energies.", "known_error": "This kind missed its check against measurements. The main methods missed five measured migration volumes, all small, by 93% of their mean size on average. Only one was in a host with a gap, germanium, where r²SCAN has the right sign but over twice the size. No saddle's anisotropy was checked. A migration volume can depend on the supercell's size, mostly in oxides and Ge. In r²SCAN a larger supercell changed 13 of 77 migration volumes by over 10% and 0.5 Å³, with a median of 19% among those. Ten of them were among the 32 in oxides, and two among the five in Ge.", "definitions": "Strain and stress are positive in tension. The conventional cell's a lies along x and its b in the plane of x and y, and tensors are listed as xx, yy, zz, yz, xz and xy. The elastic dipole is minus the formation energy's slope in the strain, with the atoms' chemical potentials fixed. The relaxation volume is that energy's slope in the pressure, where 1 Å³ is 6.24 meV/GPa. It's the crystal's change of volume at a fixed number of sites. An atom's listed neighbours are only its nearest, and may leave out bonds that are over about a tenth longer. So these volumes and the series leave out the new site that a vacancy's atom may take elsewhere, which its formation volume and enthalpy would include. A charged defect's values depend on where its electrons go, and have the Fermi level tied to the valence band's top unless they name the conduction band. Where a strain splits either edge, dipoles and slopes take its mean. The barrier is the saddle's energy over the lowest form's, which needn't lie beside it, and leaves out the defect's formation. The migration dipole is the saddle's less the mean over the lowest form's orientations, and a positive migration volume means that pressure raises the barrier. Under biaxial strain the crystal is a film on the named plane with a free face, and under uniaxial stress a bar along the named direction with free sides, both by linear elasticity. Slopes are for the printed orientation under each equivalent plane or direction. The series takes at each sign the one that lowers the energy most, as if the defect could turn, and does so for the form and the saddle separately, so it gives the easiest copy of this hop, which needn't be enough for long-range travel. The barrier's slopes hold only while a strain splits the lowest form's orientations by less than kT.", "notes": ["The guest and the vacancy have formal charges of one sign, so the pair may not stay together.", "Another saddle on the path lay within 0.15 eV of this one, and could become the highest under strain.", "This charge needn't be the stable one at a given Fermi level.", "In r²SCAN the correction for the charge's images gives +4 Å³ of the relaxation volume of the lowest form, which is less sure for that.", "In r²SCAN the correction for the charge's images gives +4 Å³ of the relaxation volume of the saddle, which is less sure for that.", "At a biaxial strain of -2% in r²SCAN, the saddle may have changed its form, as an atom moved 0.42 Å."], "host_crystal": {"space_group": "F-43m", "a_b_c_Å": {"r²SCAN": [5.679, 5.679, 5.679], "HSE06": [5.683, 5.683, 5.683], "PBEsol": [5.674, 5.674, 5.674]}, "volume_per_atom_Å3": {"r²SCAN": 22.89, "HSE06": 22.94, "PBEsol": 22.84}, "bulk_modulus_GPa": {"r²SCAN": 76, "HSE06": 76, "PBEsol": 72}, "elastic_constants_in_r²SCAN_GPa": {"C11": 116, "C12": 55, "C44": 58}, "band_gap_eV": {"r²SCAN": 1.81, "HSE06": 2.09, "PBEsol": 1.34}, "gap_under_pressure_meV_per_GPa": {"r²SCAN": -19.6, "HSE06": -21.4, "PBEsol": -23.3}}, "lowest_form": {"charge": -4, "net_spin_μB": 0, "structure_in_r²SCAN": {"point_group_within_0.04_Å": "m", "in_words": "One Zn has 4 As at 2.40 to 2.50 Å, and lies 0.18 Å from a site of Al, which in the perfect crystal has 4 neighbours at a mean 2.46 Å. A site of Al, which in the perfect crystal has 4 neighbours at a mean 2.46 Å, is empty, with 4 As at 2.21 to 2.25 Å from its middle.", "nearest_atoms_Å": ["Zn 1.37 -1.37 0.05", "As -0.11 0.11 1.24", "As -2.67 2.67 1.24", "As -2.66 0.06 -1.36", "As -0.06 2.66 -1.36", "As 2.87 -2.87 1.35", "As 2.85 -0.05 -1.46", "As 0.05 -2.85 -1.46"]}, "Bader_charges_and_volumes_in_r²SCAN": "Zn +0.58 e and 15.9 Å³; the perfect host's Al +2.11 e and 7.2 Å³; the perfect host's As -2.11 e and 38.6 Å³", "elastic_dipole_eV": {"r²SCAN": [-2.9, -2.9, -2.5, 0.0, 0.0, 0.1], "HSE06": [-3.1, -3.1, -2.6, 0.0, 0.0, 0.1], "PBEsol": [-6.0, -6.0, -5.6, 0.0, 0.0, 0.1]}, "relaxation_volume_Å3": {"r²SCAN": -5.8, "HSE06": -6.2, "PBEsol": -13.1}, "relaxation_volume_with_the_Fermi_level_at_the_conduction_band_Å3": {"r²SCAN": 6.8, "HSE06": 7.5, "PBEsol": 1.8}}, "saddle": {"charge": -4, "net_spin_μB": 0, "structure_in_r²SCAN": {"point_group_within_0.04_Å": "1", "in_words": "One Zn has 4 As at 2.37 to 2.49 Å, and lies on a site of Al, which in the perfect crystal has 4 neighbours at a mean 2.46 Å. One Al lies between the sites, with 1 As at 2.30 Å and 2 As at 2.61 to 2.62 Å. A site of Al, which in the perfect crystal has 4 neighbours at a mean 2.46 Å, is empty, with 3 As at 2.21 to 2.32 Å and 1 As at 2.96 Å from its middle. A site of Al, which in the perfect crystal has 4 neighbours at a mean 2.46 Å, is empty, with 4 As at 2.26 to 2.43 Å from its middle. The host's other largest moves are As by 0.50 Å.", "nearest_atoms_Å": ["Zn 1.14 -2.32 -1.00", "Al -0.53 1.17 0.21", "As 2.38 -0.73 3.07", "As -3.03 -0.72 -2.34", "As -0.59 -1.13 0.10", "As 2.33 1.93 0.40", "As -0.30 1.95 3.04", "As -0.25 2.01 -2.27", "As -2.98 2.03 0.46", "As 2.56 -3.70 0.42", "As 2.54 -0.87 -2.42", "As -0.31 -3.71 -2.47"]}, "Bader_charges_and_volumes_in_r²SCAN": "Zn +0.60 e and 15.6 Å³; Al +1.92 e and 8.8 Å³", "elastic_dipole_eV": {"r²SCAN": [-5.6, 1.3, -5.5, 0.2, -1.1, 0.5], "HSE06": [-5.5, 0.9, -5.5, 0.1, -1.0, 0.5], "PBEsol": [-7.3, -2.4, -7.2, 0.1, -1.0, 0.4]}, "relaxation_volume_Å3": {"r²SCAN": -6.9, "HSE06": -7.1, "PBEsol": -12.5}, "relaxation_volume_with_the_Fermi_level_at_the_conduction_band_Å3": {"r²SCAN": 5.7, "HSE06": 6.6, "PBEsol": 2.4}}, "hop": {"largest_moves_between_its_ends": "Al by (-2.7, 0.0, -2.7) Å", "barrier_eV": {"r²SCAN": 1.76, "HSE06": 1.75, "PBEsol": 1.52}, "migration_dipole_eV": {"r²SCAN": [-2.8, 4.1, -2.7, 0.2, -1.1, 0.5], "HSE06": [-2.6, 3.9, -2.5, 0.1, -1.0, 0.5], "PBEsol": [-1.4, 3.5, -1.3, 0.1, -1.0, 0.4]}, "migration_volume_Å3": {"r²SCAN": -1.0, "HSE06": -0.9, "PBEsol": 0.6}, "slopes_of_the_barrier": {"meV_per_%_of_biaxial_strain": {"(0 0 1)": {"r²SCAN": -38, "HSE06": -37, "PBEsol": -34}, "(0 1 0)": {"r²SCAN": 93, "HSE06": 88, "PBEsol": 63}, "(1 0 0)": {"r²SCAN": -40, "HSE06": -38, "PBEsol": -36}}, "meV_per_%_of_strain_under_uniaxial_stress": {"[1 1 0]": {"r²SCAN": -24, "HSE06": -23, "PBEsol": -21}, "[1 -1 0]": {"r²SCAN": -13, "HSE06": -13, "PBEsol": -13}, "[1 0 -1]": {"r²SCAN": 35, "HSE06": 33, "PBEsol": 21}, "[0 1 1]": {"r²SCAN": -22, "HSE06": -20, "PBEsol": -18}, "[0 1 -1]": {"r²SCAN": -17, "HSE06": -17, "PBEsol": -17}, "[1 0 1]": {"r²SCAN": 57, "HSE06": 53, "PBEsol": 41}}}, "classical_rates_with_an_assumed_prefactor_of_1e13_per_s": {"at_400_°C": {"log10_of_hops_per_s": {"r²SCAN": -0.1, "HSE06": -0.1, "PBEsol": 1.6}, "factor_at_1_GPa_of_pressure": {"r²SCAN": 1.1, "HSE06": 1.1, "PBEsol": 0.94}, "range_of_the_methods_in_decades": 1.8}}}, "agreement_of_the_methods": "Each of the defect's volumes and slopes has 3 methods. Of the 14 that aren't close to zero, they differ on the sign of 1 (the migration volume), and their range is a median 31% of the largest size.", "series_in_r²SCAN": {"hydrostatic_pressure": {"volume_change_%": [-1.5, 0.0, 1.5], "pressure_GPa": [1.17, 0.0, -1.1], "lowest_form": {"mean_distance_from_Zn_to_its_4_nearest_As_Å": [2.459, 2.472, 2.485], "mean_distance_from_an_empty_site_of_Al_to_its_neighbours_Å": [2.206, 2.241, 2.278]}, "saddle": {"mean_distance_from_Zn_to_its_4_nearest_As_Å": [2.425, 2.44, 2.455], "mean_distance_from_an_empty_site_of_Al_to_its_neighbours_less_any_that_has_left_its_site_Å": [2.375, 2.402, 2.428]}, "barrier_eV": [1.749, 1.756, 1.764]}, "biaxial_strain_on_(0 0 1)_unless_another_is_named": {"strain_%": [-2.0, -1.0, 0.0, 1.0, 2.0], "stress_GPa": [-2.55, -1.23, 0.0, 1.15, 2.24], "volume_change_per_unit_strain": 1.05, "lowest_form": {"plane": ["(0 0 1)", "(0 0 1)", null, "(0 1 0)", "(0 1 0)"], "mean_distance_from_Zn_to_its_4_nearest_As_Å": [2.456, 2.464, 2.472, 2.482, 2.492], "mean_distance_from_an_empty_site_of_Al_to_its_neighbours_Å": [2.196, 2.218, 2.241, 2.267, 2.295]}, "saddle": {"plane": ["(0 1 0)", "(0 1 0)", null, "(1 0 0)", "(1 0 0)"], "mean_distance_from_Zn_to_its_4_nearest_As_Å": [2.418, 2.428, 2.44, 2.451, 2.462], "mean_distance_from_an_empty_site_of_Al_to_its_neighbours_less_any_that_has_left_its_site_Å": [2.349, 2.38, 2.402, 2.422, 2.441]}, "barrier_eV": [1.554, 1.668, 1.756, 1.709, 1.642]}, "uniaxial_stress_along_[1 1 0]_unless_another_is_named": {"strain_%": [-1.0, 0.0, 1.0], "stress_GPa": [-1.2, 0.0, 1.15], "volume_change_per_unit_strain": 0.52, "lowest_form": {"direction": ["[1 -1 0]", null, "[0 1 -1]"], "mean_distance_from_Zn_to_its_4_nearest_As_Å": [2.469, 2.472, 2.477], "mean_distance_from_an_empty_site_of_Al_to_its_neighbours_Å": [2.23, 2.241, 2.255]}, "saddle": {"direction": ["[1 0 1]", null, "[1 1 0]"], "mean_distance_from_Zn_to_its_4_nearest_As_Å": [2.433, 2.44, 2.446], "mean_distance_from_an_empty_site_of_Al_to_its_neighbours_less_any_that_has_left_its_site_Å": [2.389, 2.402, 2.412]}, "barrier_eV": [1.7, 1.756, 1.73]}}, "run_times": ["r²SCAN relaxation and search for lower states of the perfect supercell, in the DFT code (256 atoms): 180 s on 32 vCPUs (AMD EPYC).", "r²SCAN relaxation and search for lower states, in the DFT code (255 atoms): 438 s on 32 vCPUs (AMD EPYC 9755).", "r²SCAN relaxations and searches for lower states under strain of the perfect supercell, in the DFT code, 8 runs (256 atoms): 453 to 1,077 s each on 32 vCPUs (AMD EPYC, AMD EPYC 9755, Intel Xeon).", "r²SCAN relaxations and searches for lower states under strain, in the DFT code (255 atoms): 2,773 s on 32 vCPUs (AMD EPYC 9755).", "r²SCAN saddle search and search for lower states, in the DFT code (255 atoms): 1,882 s on 32 vCPUs (AMD EPYC 9755).", "r²SCAN saddle searches and searches for lower states under strain, in the DFT code (255 atoms): 6,487 s on 32 vCPUs (AMD EPYC 9755).", "HSE06 relaxation and search for lower states of the perfect supercell, in the DFT code (256 atoms): 62 s on one H200.", "HSE06 relaxation and search for lower states, in the DFT code (255 atoms): 77 s on one H100.", "HSE06 saddle search and search for lower states, in the DFT code (255 atoms): 83 s on one H100.", "PBEsol relaxation and search for lower states of the perfect supercell, in the DFT code (256 atoms): 256 s on 16 vCPUs (AMD EPYC).", "PBEsol relaxation and search for lower states, in the DFT code (255 atoms): 565 s on 16 vCPUs (AMD EPYC 9755).", "PBEsol saddle search and search for lower states, in the DFT code (255 atoms): 944 s on 16 vCPUs (AMD EPYC 9755)."]}